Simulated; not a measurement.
{"formula": "Li2CeSnS4", "space_group": "P2/m", "property": "plasma frequency and Fermi velocity", "method": {"name": "r²SCAN", "program": "The DFT code and BoltzTraP2 26.3.1", "known_error": "In our tests on 28 metals, its plasma frequencies missed the measured ones by 13% in the median and were mostly too high, most of all in the magnets Fe and FeSn, at 1.7 and 2.6 times the measured."}, "notes": ["BoltzTraP2 interpolated the bands from 345 irreducible k-points. The sums over the Fermi surface are at 300 K, without spin–orbit coupling. The plasma frequency is Drude's, unscreened. All electrons are taken to have one mean free path λ, which isn't calculated. Correlations that make electrons heavier are left out.", "These are the figures of the magnetic order that is given, and can change much with that order.", "Where Ce's 4f states lie at the Fermi level, their correlation can make the real velocity and plasma frequency far lower.", "The remaining notes are on the crystal's structure and ground state.", "r²SCAN leaves the 4f electron of trivalent Ce at the Fermi level, which can make an insulator a metal. A partly filled 4f shell has several states in r²SCAN, and a calculation can end in one that is up to 0.1 eV per atom above the lowest.", "r²SCAN can give a metal moments that are too large, or that the real one lacks, and can choose the wrong order."], "caution": "The crystal's structure or ground state is in some doubt; see the notes after the results.", "structure": {"cell": {"a": 6.599, "b": 3.942, "c": 6.925, "beta": 110.49}, "sites": [["Li", "1a", 0, 0, 0], ["Li", "1f", 0, 0.5, 0.5], ["Ce", "1e", 0.5, 0.5, 0], ["Sn", "1g", 0.5, 0, 0.5], ["S", "2m", 0.2444, 0, 0.7408], ["S", "2n", 0.2432, 0.5, 0.2487]], "relaxed_in": "r²SCAN", "starting_structure": "a calculated one from the Alexandria database"}, "values": {"plasma_frequency_eV": 2.11, "rms_fermi_velocity_1e5_m_per_s": 1.96, "resistivity_times_mean_free_path_1e-16_ohm_m2": 33.9, "lowest_plasma_frequency_eV": 1.67, "highest_plasma_frequency_eV": 2.53, "resistivity_times_mean_free_path_along_best_axis_1e-16_ohm_m2": 25.5, "resistivity_times_mean_free_path_along_worst_axis_1e-16_ohm_m2": 50.7, "spin_polarisation_of_current_percent": -31}, "ground_state": {"method": "r²SCAN", "program": "dft", "energy_above_hull_meV_per_atom": 79, "magnetic_order": "ferromagnetic", "kind_of_order_is_decided_in_this_method": false}, "notes_on_the_results": {"notes": ["The plasma frequency is 2.53 eV at 5° from c, 2.03 along b and 1.67 at 5° from the normal to the bc plane, with a root mean square of 2.11.", "The resistivity times λ is 25.5 × 10⁻¹⁶ Ω m² at 5° from c, 34.0 along b and 50.7 at 5° from the normal to the bc plane, with a harmonic mean of 33.9.", "The mean plasma frequency is 1.24 eV for the majority spin and 1.70 eV for the minority spin, which add in squares. In these sums the two spins have 0.81 and 0.13 states per eV and atom, with root-mean-square velocities of 1.24 and 4.26 × 10⁵ m/s. With one relaxation time, the current's spin polarisation is 31%, in favour of the minority spin.", "The remaining notes are on the crystal's structure and ground state.", "The magnetic order is undecided, since the lowest states are too close to rank with confidence."]}, "run_times": {"this_property": ["r²SCAN single point with band energies, 3 runs (8 atoms, 560 k-points, spin-polarised): from 62 s (bands at 345 k-points) to 80 s (bands at 320 k-points) on 16 vCPUs (Intel Xeon), summing to 3.5 min.", "BoltzTraP2, band interpolation and Boltzmann transport, 2 runs (8 atoms, 3 bands): 3 s (126 irreducible k-points) and 4 s (345 irreducible k-points) on 4 vCPUs (AMD EPYC).", "Together these used 56 vCPU-minutes."]}}